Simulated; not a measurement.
{"formula": "CsKSnS3", "space_group": "C2/m", "property": "relaxed structure and formation energy", "method": {"name": "r²SCAN+rVV10", "program": "dft"}, "notes": ["A learned potential took the relaxation's first steps, and DFT finished it. No distortion of lower symmetry was looked for, except any that an order of spins or orbitals brings, so the crystal may be unstable against one.", "The values with spin–orbit coupling rest on a further run, with no atom moved. All the others leave it out.", "The hull is built from a list of measured and predicted phases of these elements, in the same method. Most of those were relaxed by a learned potential and then loosely by DFT, which in a few left the potential's cell as it was.", "A label such as S1 counts that element's sites, in the structure's order.", "The formation energy is relative to bcc Cs, bcc K, grey Sn and orthorhombic S₈.", "The gap in r²SCAN+rVV10 is typically 20 to 30% too narrow, by our tests."], "values": {"formation_energy_eV_per_atom": -1.133, "energy_above_hull_meV_per_atom": 0, "cohesive_energy_eV_per_atom": 3.53, "band_gap_eV": 2.76, "gap_is_direct": false, "least_direct_gap_eV": 2.8, "density_g_per_cm3": 3.3, "volume_Å3_per_atom": 32.42, "magnetic_order": "none", "formation_energy_with_spin_orbit_eV_per_atom": -1.131, "band_gap_with_spin_orbit_eV": 2.76, "least_direct_gap_with_spin_orbit_eV": 2.8, "dimensions_of_bonding": 3, "is_polar": false, "nearest_neighbours_Å": {"Sn–S": 2.33, "K–S": 3.1, "Cs–S": 3.45}, "neighbours": {"Cs": "7 S at 3.45 to 3.91 Å [distorted CsS₇ pentagonal bipyramid; 2 more S at 4.42 Å]", "K": "7 S at 3.10 to 3.56 Å [distorted KS₇ pentagonal bipyramid]", "Sn": "4 S (1 at 2.33, 1 at 2.34 and 2 at 2.48 Å) [SnS₄ tetrahedron, angles 94 to 118°]", "S1": "2 Sn at 2.48 Å (86° apart), 2 K at 3.51 Å and 2 Cs at 3.91 Å", "S2": "1 Sn at 2.33 Å, 3 K (1 at 3.22 and 2 at 3.56 Å) and 2 Cs at 3.45 and 3.54 Å", "S3": "1 Sn at 2.34 Å, 2 K at 3.10 and 3.21 Å and 3 Cs (1 at 3.54 and 2 at 3.57 Å)"}, "shortest_distances_of_other_pairs_Å": {"Sn–Sn": 3.4, "K–Sn": 3.72}, "lowest_mixture_of_other_formulas": [{"formula": "Cs2SnS3", "space_group": "C2/m", "share_of_atoms": 0.5, "formation_energy_eV_per_atom": -1.16, "structure_is_by_analogy": true}, {"formula": "K2SnS3", "space_group": "P-1", "share_of_atoms": 0.5, "formation_energy_eV_per_atom": -1.102, "structure_is_from": "the Materials Project"}], "energy_above_that_mixture_meV_per_atom": -2}, "structure": {"cell": {"a": 13.974, "b": 7.023, "c": 10.032, "beta": 127.78}, "sites": [["Cs", "4i", 0.1901, 0, 0.819], ["K", "4i", 0.4194, 0, 0.6387], ["Sn", "4i", 0.1317, 0, 0.1996], ["S", "4g", 0, 0.2576, 0], ["S", "4i", 0.1297, 0, 0.4304], ["S", "4i", 0.3195, 0, 0.2526]], "relaxed_in": "r²SCAN+rVV10", "before_relaxation": {"source": "a calculated one, made by putting other elements into a structure from the Materials Project or the Crystallography Open Database and relaxing it with the learned potential PET-OMat", "space_group": "C2/m", "cell": {"a": 14.264, "b": 7.231, "c": 10.335, "beta": 127.31}, "sites": [["Cs", "4i", 0.1868, 0, 0.8125], ["K", "4i", 0.4142, 0, 0.6234], ["Sn", "4i", 0.1289, 0, 0.193], ["S", "4g", 0, 0.2529, 0], ["S", "4i", 0.1285, 0, 0.4207], ["S", "4i", 0.3138, 0, 0.242]]}}, "notes_on_the_results": {"notes": ["Through its 4 S, Sn shares an edge with 1 Sn. That count leaves out Cs and K.", "No other structure of this formula was found to lie lower.", "No moments survive from a start with parallel spins.", "The band gap is indirect, from the zone-boundary point k = (0, 0, 0.5) to Γ. The least direct gap lies at Γ. Here k is in the reciprocal axes of the conventional cell."], "on_the_method": {"known_error": "On compounds with a large volume per atom in our tests, it missed measured formation enthalpies by 0.06 eV per atom and volumes by 1.7% on average. Its competing phases and elements may have used any of our builds. Put on one zero, their energies agreed within 0.13 meV per atom in nine of ten, but about one magnetic run in fifty ended in another state."}}, "run_times": {"relaxation_and_ground_state": ["The learned potential PET-MAD, first guess at the structure, which DFT may not use (12 atoms): 10 s on 4 vCPUs (AMD EPYC).", "r²SCAN+rVV10 single point, 3 runs (12 atoms): from 9 s (18 k-points) to 18 s (30 k-points, spin-polarised) on 4 vCPUs, summing to 41 s.", "r²SCAN+rVV10 relaxation (12 atoms, 30 k-points, 6 steps): 36 s on 4 vCPUs (Intel Xeon Platinum 8124M).", "r²SCAN+rVV10 single point with band energies, 2 runs (12 atoms, 30 k-points): 8 s (bands at 16 k-points) and 30 s (bands at 61 k-points) on 4 vCPUs.", "r²SCAN+rVV10+SOC single point with band energies (12 atoms, 18 k-points, bands at 9 k-points): 11 s on 16 vCPUs (AMD EPYC).", "Together these used 11 vCPU-minutes."]}}